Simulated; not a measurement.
{"formula": "Y2BiO2", "space_group": "I4/mmm", "property": "lattice thermal conductivity", "of": {"temperature_K": 300}, "method": {"name": "the phonons' Boltzmann equation with three-phonon, four-phonon and isotope scattering but none by electrons, and wave-like tunnelling between branches, on forces from r²SCAN", "program": "The DFT code, phono3py 4.13 and FourPhonon 1.3, with our own scripts for the force constants", "known_error": "In our test on six metals, against the lattice's part in published calculations that have the electrons' scattering, three came within 15% and three were about 2 to 4 times too high, and four carbides and nitrides that we checked for their high values were 4 to 9 times too high."}, "notes": ["The crystal is taken as perfectly ordered, and any mixing of its elements on one kind of site, as in a solid solution, would usually lower the conductivity, and greatly if their masses differ widely.", "The conductivity is a mean over directions, for the perfect lattice as it is at 0 K, whether or not that survives to this temperature.", "The force constants were fitted to the forces in 102 randomly displaced supercells, without the long-range forces of Born charges, which need a gap.", "In r²SCAN the crystal has no gap, or one of under 0.1 eV. Heat that electrons carry, which is most of a good metal's, is left out, and so is their scattering of phonons. In our test, InAs, InSb and black phosphorus, whose calculated gaps are under 0.1 eV, came within 13% of their measured conductivities. Cu, TiC and θ-TaN came within 15% of the lattice's part in published calculations that have that scattering, but W was 4 times as high. Al was about 2 to 3.5 times as high as published even without it.", "The strongest bonds set the cubic forces' share, which says little of a loosely held atom.", "The carriers' medians are weighted by the heat that each mode carries, and that of the free path needn't be the product of the other two. These medians follow whichever modes still carry the heat, so more scattering can raise them.", "The carriers' speed along a direction is only its part that way, and the figures that name no direction are of the mean.", "Branches are counted from the lowest at each wavevector.", "The phonons' mesh has 2,890 wavevectors, and a listed mode's share of the heat is that of all its equivalent wavevectors together. The modes nearest Γ also stand for the longer waves that the mesh misses, so their shares, and those of the lowest frequencies, depend on the mesh.", "Tunnelling between branches is in the conductivity, and is left out of the shares of the heat and of the medians. Tunnelling isn't calculated again for any figure in grains, with one isotope or without four-phonon scattering.", "The grains' walls are taken to scatter every phonon.", "The heat capacity and the diffusivity too are the vibrations' alone.", "The supercells' electrons are smeared by 0.2 eV, which weakens any anomaly that comes from the Fermi surface.", "Wavevectors q are in the reciprocal axes of the conventional cell.", "The vibrations are calculated without spin–orbit coupling, which can shift them with such heavy atoms."], "caution": "Some of these results are doubtful; see the notes after them.", "values": {"conductivity_W_per_m_K": 4.1, "conductivity_by_axis_W_per_m_K": {"a": 5.6, "b": 5.6, "c": 1.2}, "isotopically_pure_conductivity_W_per_m_K": 4.2, "conductivity_in_100_nm_grains_W_per_m_K": 3.7, "lattice_thermal_diffusivity_mm2_per_s": 2.4, "isochoric_heat_capacity_MJ_per_m3_K": 1.75, "heat_carriers": {"median_free_path_nm": 4.8, "median_speed_km_per_s": 2.4, "median_lifetime_ps": 2.0, "percent_of_heat_capacity_that_carries_half_the_heat": 16}, "heat_carriers_along_the_best_direction": {"median_speed_km_per_s": 2.0, "median_lifetime_ps": 1.9, "percent_of_heat_capacity_that_carries_half_the_heat": 11}, "heat_carriers_along_the_worst_direction": {"median_speed_km_per_s": 1.7, "median_lifetime_ps": 22, "percent_of_heat_capacity_that_carries_half_the_heat": 0.12}, "frequency_below_which_heat_is_carried_cm-1": {"50%": 123, "90%": 469}, "percent_of_heat_by_frequency_cm-1": {"0 to 100": 42, "100 to 200": 22, "200 to 300": 6, "300 to 400": 6, "400 to 500": 19, "500 to 600": 5}, "percent_of_heat_by_branch": {"1": 12, "2": 12, "3": 11, "4": 8, "5": 6, "6": 8, "7 to 15": 43}, "modes_that_carry_the_most_heat": [{"branch": 3, "at": "q = (1/17, 0, 0)", "equivalent_wavevectors": 4, "frequency_cm-1": 21, "speed_km_per_s": 3.5, "lifetime_ps": 56, "percent_of_heat": 2.0}, {"branch": 1, "at": "q = (1/17, 0, 1/5)", "equivalent_wavevectors": 8, "frequency_cm-1": 17, "speed_km_per_s": 2.2, "lifetime_ps": 79, "percent_of_heat": 1.8}, {"branch": 3, "at": "q = (0, 0, 1/5)", "equivalent_wavevectors": 2, "frequency_cm-1": 19, "speed_km_per_s": 3.7, "lifetime_ps": 66, "percent_of_heat": 1.2}, {"branch": 3, "at": "q = (1/17, 0, 1/5)", "equivalent_wavevectors": 8, "frequency_cm-1": 26, "speed_km_per_s": 3.3, "lifetime_ps": 22, "percent_of_heat": 1.2}, {"branch": 2, "at": "q = (1/17, 0, 1/5)", "equivalent_wavevectors": 8, "frequency_cm-1": 17, "speed_km_per_s": 2.4, "lifetime_ps": 37, "percent_of_heat": 1.1}, {"branch": 2, "at": "q = (1/17, 0, 0)", "equivalent_wavevectors": 4, "frequency_cm-1": 15, "speed_km_per_s": 2.7, "lifetime_ps": 51, "percent_of_heat": 1.0}, {"branch": 2, "at": "q = (1/17, 1/17, 1/5)", "equivalent_wavevectors": 8, "frequency_cm-1": 20, "speed_km_per_s": 2.4, "lifetime_ps": 42, "percent_of_heat": 1.0}, {"branch": 1, "at": "q = (1/17, 0, 0)", "equivalent_wavevectors": 4, "frequency_cm-1": 9, "speed_km_per_s": 1.8, "lifetime_ps": 110, "percent_of_heat": 1.0}], "heat_capacity_weighted_anharmonic_linewidth_percent_of_frequency": 2.6, "cubic_forces_at_classical_thermal_displacements_percent_of_harmonic": 14, "four_phonon_percent_of_heat_carrying_phonons_scattering": 12, "tunnelling_percent_of_conductivity": 3}, "structure": {"cell": {"a": 3.869, "c": 13.49}, "sites": [["Y", "4e", 0, 0, 0.3314], ["Bi", "2a", 0, 0, 0], ["O", "4d", 0, 0.5, 0.25]], "relaxed_in": "r²SCAN", "starting_structure": "a calculated one from the Materials Project"}, "ground_state": {"method": "r²SCAN", "program": "dft", "energy_above_hull_meV_per_atom": 0, "magnetic_order": "none"}, "notes_on_the_results": {"notes": ["The conductivity would be 20% higher without four-phonon scattering, and 8% lower in the relaxation-time approximation.", "Our own correction for the longest sound waves, which phono3py's mesh samples poorly, gives 4% of the conductivity.", "The fitted force constants give no imaginary phonon.", "Its harmonic spectrum, by frozen waves, leaves it unsettled whether any mode is imaginary. The lowest came out at 14i cm⁻¹ at q = (1/5, 1/5, 0)."]}, "run_times": {"this_property": ["Drawing of randomly displaced supercells: 1 s on 4 vCPUs (AMD EPYC).", "r²SCAN single point, 106 runs: from 7 s (20 atoms, 48 k-points) to 1.8 min (30 atoms, 36 k-points) on 16 vCPUs, summing to 46 min.", "phono3py and FourPhonon, phonon Boltzmann transport with three-phonon scattering and randomly sampled four-phonon processes, after a fit of force constants to given forces (5 atoms, 2,890 three-phonon q-points): 2.6 min on 16 vCPUs (AMD EPYC).", "Together these used 13 vCPU-hours."]}}